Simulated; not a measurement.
{"formula": "Y3Rh3InSn2", "space_group": "Amm2", "property": "relaxed structure and formation energy", "method": {"name": "r²SCAN", "program": "dft", "known_error": "On alloys and other crystals with few anions or none in our tests, it missed measured formation enthalpies by 0.05 eV per atom and volumes by 1.5% on average. Its competing phases and elements may have used any of our builds. Put on one zero, their energies agreed within 0.13 meV per atom in nine of ten, but about one magnetic run in fifty ended in another state."}, "notes": ["A learned potential took the relaxation's first steps, and DFT finished it. No distortion of lower symmetry was looked for, except any that an order of spins or orbitals brings, so the crystal may be unstable against one.", "The values with spin–orbit coupling rest on a further run, with no atom moved. All the others leave it out.", "The hull is built from a list of measured and predicted phases of these elements, in the same method. Most of those were relaxed by a learned potential and then loosely by DFT, which in a few left the potential's cell as it was.", "In our tests the cohesive energies of 22 transition metals missed by 0.4 eV per atom on average, and a compound carries its elements' errors in proportion.", "The states at the Fermi level are averaged over about 0.1 eV.", "A label such as Y1 counts that element's sites, in the structure's order.", "Our list of phases has no other structure of this formula, so none was compared.", "r²SCAN puts grey tin, the reference for Sn, about 0.1 eV per atom too far below white tin, the metal (against the real difference in Mehl et al., arXiv:2010.07168). So a metal's formation energy can be about 0.1 eV too high for each Sn atom, as our fit to measured intermetallics also finds, with a wide scatter. That changes its energy above the hull only where elemental Sn is a competing phase."], "values": {"formation_energy_eV_per_atom": -0.908, "energy_above_hull_meV_per_atom": 6, "cohesive_energy_eV_per_atom": 5.09, "band_gap_eV": 0.0, "states_at_fermi_level_per_eV_per_atom": 0.74, "unenhanced_sommerfeld_coefficient_mJ_per_K2_per_mol_of_atoms": 1.74, "density_g_per_cm3": 8.14, "volume_Å3_per_atom": 21.02, "magnetic_order": "none", "formation_energy_with_spin_orbit_eV_per_atom": -0.907, "band_gap_with_spin_orbit_eV": 0.0, "states_at_fermi_level_with_spin_orbit_per_eV_per_atom": 0.73, "dimensions_of_bonding": 3, "is_polar": true, "nearest_neighbours_Å": {"Rh–Sn": 2.72, "Rh–In": 2.78, "Y–Rh": 2.94}, "neighbours": {"Y1": "5 Rh (4 at 3.00 and 1 at 3.04 Å), 2 In at 3.17 Å and 4 Sn at 3.30 Å", "Y2": "5 Rh (2 at 2.94, 2 at 3.02 and 1 at 3.08 Å), 4 Sn (2 at 3.17 and 2 at 3.30 Å) and 2 In at 3.31 Å", "Rh1": "4 Sn at 2.72 Å, 2 In at 2.78 Å and 3 Y (1 at 3.04 and 2 at 3.08 Å)", "Rh2": "2 Sn at 2.82 and 2.83 Å, 1 In at 2.86 Å and 6 Y (2 at 2.94, 2 at 3.00 and 2 at 3.02 Å)", "In": "4 Rh (2 at 2.78 and 2 at 2.86 Å) and 6 Y (2 at 3.17 and 4 at 3.31 Å)", "Sn": "4 Rh (2 at 2.72, 1 at 2.82 and 1 at 2.83 Å) and 6 Y (2 at 3.17 and 4 at 3.30 Å)"}, "shortest_distances_of_other_pairs_Å": {"Sn–Sn": 3.38, "In–Sn": 3.41, "Y–Y": 3.83, "Rh–Rh": 3.83, "In–In": 3.83}, "lowest_mixture_of_other_formulas": [{"formula": "YRhSn", "space_group": "P-62m", "share_of_atoms": 0.667, "formation_energy_eV_per_atom": -0.951, "structure_is_from": "the Materials Project"}, {"formula": "YRhIn", "space_group": "Pnma", "share_of_atoms": 0.333, "formation_energy_eV_per_atom": -0.839, "structure_is_by_analogy": true}], "energy_above_that_mixture_meV_per_atom": 6}, "structure": {"cell": {"a": 3.834, "b": 13.045, "c": 7.565}, "sites": [["Y", "2a", 0, 0, 0], ["Y", "4d", 0, 0.204, 0.3932], ["Rh", "2a", 0, 0, 0.5988], ["Rh", "4e", 0.5, 0.1689, 0.0913], ["In", "2b", 0.5, 0, 0.333], ["Sn", "4e", 0.5, 0.1294, 0.7241]], "relaxed_in": "r²SCAN", "before_relaxation": {"source": "a calculated one from the Open Quantum Materials Database", "space_group": "Amm2", "cell": {"a": 3.849, "b": 13.118, "c": 7.612}, "sites": [["Y", "2a", 0, 0, 0], ["Y", "4d", 0, 0.2034, 0.3931], ["Rh", "2a", 0, 0, 0.6008], ["Rh", "4e", 0.5, 0.1685, 0.0913], ["In", "2b", 0.5, 0, 0.3335], ["Sn", "4e", 0.5, 0.1302, 0.7249]]}}, "notes_on_the_results": {"notes": ["The formation energy is relative to hcp Y (ferromagnetic in r²SCAN, unlike the real metal; the moments lower that metal by about 40 meV per Y atom), fcc Rh, tetragonal In and grey Sn.", "The relaxed crystal is itself among the listed phases, one from OQMD.", "No lower state came from starting with parallel or opposed spins."]}, "run_times": {"relaxation_and_ground_state": ["The learned potential PET-MAD, first guess at the structure, which DFT may not use (9 atoms): 14 s on 4 vCPUs (Intel Xeon).", "r²SCAN single point, 8 runs (9 atoms): from 10 s (168 k-points, light settings) to 33 s (480 k-points) on 4 vCPUs (AMD EPYC), summing to 2.8 min.", "r²SCAN single point, 4 runs (18 atoms, spin-polarised, light settings): from 19 s (84 k-points) to 22 s (90 k-points) on 16 vCPUs (AMD EPYC), summing to 83 s.", "r²SCAN relaxation (9 atoms, 210 k-points, 5 steps): 17 s on 16 vCPUs (AMD EPYC).", "r²SCAN single point with band energies (9 atoms, 210 k-points, bands at 211 k-points): 18 s on 16 vCPUs (AMD EPYC).", "r²SCAN single point with density of states (9 atoms, 128 k-points, 1,024-point k-mesh for the density of states): 16 s on 16 vCPUs (AMD EPYC).", "r²SCAN+SOC single point with density of states (9 atoms, 128 k-points, 1,024-point k-mesh for the density of states): 48 s on 16 vCPUs (AMD EPYC).", "Together these used 61 vCPU-minutes."]}}